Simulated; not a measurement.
{"formula": "CaMnSb2", "space_group": "P4/nmm", "property": "phonon-limited electrical resistivity", "method": {"name": "Harmonic phonons and their coupling to each spin's electrons by linear response in PBEsol, without spin–orbit coupling, and then the Boltzmann equation with the spins held in the ground state's order, whose result our own script scales to the converged plasma energies", "program": "dft", "known_error": "It leaves out magnons and disorder of the spins, and in our tests it gave 0.24 to 0.79 times the measured resistivities of seven magnets that are ordered at 300 K, and Fe's current a polarisation of 21%, against 77% measured in a film (arXiv:2412.20531)."}, "notes": ["The mesh of phonons stands for a supercell 12 Å wide.", "The resistivity that is given without an axis is the inverse of the conductivity's mean over directions, any mean free path is a mean too, and each plasma energy a root mean square.", "Magnons and disorder of the spins are left out. They add to the resistivity and mix the two spins' currents, the more so the nearer the ordering temperature is, which isn't calculated here.", "A magnet's phonons are interpolated plainly, with no correction from the mesh for the Fermi surface, which can put λ a fifth or more off.", "These numbers are for spins that are held in order, which can itself make directions differ. If the real crystal orders only below 300 K, or not at all, then at 300 K its current isn't polarised, and any disordered moments may scatter more than the phonons do.", "It's in PBEsol since we don't run r²SCAN's linear response on magnets.", "The remaining notes are on the crystal's structure and ground state.", "r²SCAN+rVV10 can give a metal moments that are too large, or that the real one lacks, and can choose the wrong order."], "caution": "Some of these results are doubtful; see the notes after them.", "structure": {"origin_choice": 2, "cell": {"a": 4.317, "c": 10.989}, "sites": [["Ca", "2c", 0.25, 0.25, 0.2741], ["Mn", "2a", 0.75, 0.25, 0], ["Sb", "2b", 0.75, 0.25, 0.5], ["Sb", "2c", 0.25, 0.25, 0.8457]], "relaxed_in": "r²SCAN+rVV10", "starting_structure": "a calculated one from the Materials Project"}, "values": {"resistivity_300K_microohm_cm": 36, "resistivity_by_axis_300K_microohm_cm": {"a": 24, "c": 2400}, "current_weighted_mean_free_path_300K_nm": 8.8, "size_of_the_currents_spin_polarisation_percent": 0, "carriers_by_spin": {"each": {"plasma_energy_eV": 3.0, "states_at_fermi_level_per_eV_per_atom": 0.1, "electron_phonon_coupling_lambda": 0.33, "transport_electron_phonon_coupling": 0.57}}}, "ground_state": {"method": "r²SCAN+rVV10", "program": "dft", "energy_above_hull_meV_per_atom": 0, "magnetic_order": "antiferromagnetic"}, "notes_on_the_results": {"notes": ["The ground state is a semimetal, whose bands overlap by under 0.5 eV, so the values depend strongly on where the functional puts the bands' edges. Two such crystals that we compared with measurements got only about a third of their measured resistivities.", "The values aren't for the structure given, but for the one to which it relaxes again in PBEsol without dispersion forces, where its volume is 6.4% smaller, its cell's proportions change by 3% and its atoms move by up to 0.11 Å. The moments within its atoms' spheres are 16% below the ground state's.", "The two spins conduct alike along every direction, so the current isn't polarised.", "Any mean free path isn't scaled to the converged plasma energies, and its convergence wasn't checked. With an eighth of the points on the mesh for the Fermi surface, the resistivity differs by up to 31%. For a spin that carries much of the current, the density of states on the mesh for the Fermi surface is 5% below the converged one, so λ is probably about as much too low. There were 3 runs, in which the phonons' mesh, the k-points and the Fermi surface's mesh stood for supercells of the following widths. At 12, 36 and 97 Å, the Fermi surface wasn't well resolved. At 12, 36 and 145 Å, the same happened. The run at 12, 36 and 193 Å gave this result. The phonons' own mesh wasn't refined. At q = (0, 0, 0.5), q = (0.5, 0, 0.5) and q = (0.5, 0.5, 0.5) in the reciprocal axes of the cell that is given, where a distortion would double the primitive cell, the phonons are merely interpolated, so an instability there could be missed."]}, "run_times": {"this_property": ["PBEsol single point, 2 runs (8 atoms, spin-polarised): 17 s (64 k-points) and 49 s (432 k-points) on 4 vCPUs (Intel Xeon).", "PBEsol relaxation (8 atoms, 196 k-points, spin-polarised, 6 steps): 61 s on 4 vCPUs (Intel Xeon).", "PBEsol DFPT electron–phonon coupling with its ground state and Boltzmann resistivity, 3 runs (8 atoms, 216 k-points, 8-point q-mesh, spin-polarised): from 14 min (4,096-point fine k- and q-mesh) to 27 min (32,768-point fine k- and q-mesh) on 60 vCPUs (Intel Xeon), summing to 56 min.", "Together these used 56 vCPU-hours."]}}